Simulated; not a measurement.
{"formula": "AuBiSb", "space_group": "C2", "property": "orbital make-up of the electronic states", "method": {"name": "r²SCAN+rVV10, with Löwdin's projections of the states", "program": "our DFT code", "known_error": "In our tests on 61 crystals, our DFT code and VASP agreed within 0.05 eV on a centre and 1 point on a share nine times in ten, but another choice of orbitals often changes a share by 10 to 60% of itself, and typically moves a centre by 0.1 eV, or by 0.3 for an early metal's d and 0.7 for a metal's p."}, "notes": ["Our DFT code projects the states on free atoms' orbitals, made orthogonal by Löwdin's method, and our own script averages over energy, so counts and shares are approximate.", "A shell's centre is the mean energy of the middle 80% of its filled states, over all its element's atoms, and its marks are the means around their 10% and 90% points. Its count includes its share of the bonds, so a formally empty shell has one too.", "Energies are from the Fermi level, and states are counted down to −12 eV, or −17 for Bi 6s, Bi 6p, Sb 5s and Sb 5p. A shell may have gaps between its marks, so its centre is a mean and needn't be a level. Weight in a distant band can pull a mark far out, and the centre too.", "Densities of states are of both spins, and are converged to about 5%, except beside narrow peaks and in dips. Those at the Fermi level are averaged over about 0.1 eV, so beside a steep edge they take in its tail.", "The rest of the states lies in shells that aren't named, such as most elements' outer s, or in no orbital, as between the atoms. Most metals' empty p shells aren't projected on, so their neighbours' counts and shares take in part of that weight.", "These states are calculated without spin–orbit coupling, which would split Au 5d, Bi 6p and Sb 5p."], "caution": "The crystal's structure or ground state is in some doubt; see the notes after the results.", "structure": {"cell": {"a": 7.237, "b": 7.19, "c": 7.311, "beta": 116.84}, "sites": [["Au", "4c", 0.2431, 0, 0.2316], ["Bi", "4c", 0.2352, 0.8562, 0.5921], ["Sb", "4c", 0.2215, 0.6468, 0.094]], "relaxed_in": "r²SCAN+rVV10", "starting_structure": "a calculated one, made by putting other elements into a structure from the Materials Project or the Crystallography Open Database and relaxing it with the learned potential PET-OMat"}, "values": {"filled_shells": {"Au 5d": {"electrons_per_atom": 9.6, "centre_eV": -4.69, "lower_mark_eV": -5.7, "upper_mark_eV": -3.4}, "Bi 6s": {"electrons_per_atom": 1.9, "centre_eV": -11.1, "lower_mark_eV": -12.6, "upper_mark_eV": -5.7}, "Bi 6p": {"electrons_per_atom": 3.2, "centre_eV": -3.05, "lower_mark_eV": -6.9, "upper_mark_eV": -1.0}, "Sb 5s": {"electrons_per_atom": 1.8, "centre_eV": -9.43, "lower_mark_eV": -11.7, "upper_mark_eV": -3.4}, "Sb 5p": {"electrons_per_atom": 3.3, "centre_eV": -3.33, "lower_mark_eV": -7.0, "upper_mark_eV": -0.9}}, "states_at_the_fermi_level_per_eV_per_atom": 0.32, "mean_states_per_eV_per_atom_in_ranges_from_the_fermi_level": {"−1.5 to 0 eV": 0.42, "−0.3 to 0 eV": 0.32, "0 to 0.3 eV": 0.33, "0 to 1.5 eV": 0.37}, "shares_at_the_fermi_level_percent": {"Sb 5p": 37, "Bi 6p": 30, "Au 5d": 11, "Sb 5s": 6, "Bi 6s": 5, "the rest": 12}, "states_at_the_fermi_level_per_eV_per_atom_of_its_element": {"Au 5d": 0.1, "Bi 6s": 0.046, "Bi 6p": 0.29, "Sb 5s": 0.054, "Sb 5p": 0.36}}, "ground_state": {"method": "r²SCAN+rVV10", "program": "our DFT code", "energy_above_hull_meV_per_atom": 53, "magnetic_order": "none"}, "notes_on_the_results": {"notes": ["Within 1.5 eV of the Fermi level the density of states, per eV and atom and averaged over about 0.1 eV, is highest (0.79) at −1.35 eV. Within 1.5 eV of the Fermi level it is lowest (0.28) at +0.40 eV.", "The remaining notes are on the crystal's structure and ground state.", "The crystal lies 53 meV per atom above another structure of this formula, one from Alexandria in space group P2_13."]}, "run_times": {"this_property": ["Our DFT code, r²SCAN+rVV10 single point with density of states (6 atoms, 384 k-points, 1,960-point k-mesh for the density of states): 51 s on 16 vCPUs (AMD EPYC)."]}}